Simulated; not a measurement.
{"formula": "BiZr2O2", "space_group": "I4/mmm", "property": "surface energy and work function", "of": {"face": "(1 0 1)", "termination": "Zr, with O at 0.35 Å beneath it as cut"}, "method": {"name": "r²SCAN on a slab", "program": "dft", "known_error": "In our r²SCAN tests, work functions were 0.2 eV too low on average and up to 0.7 (37 faces of 16 crystals), and five elements' mean surface energies within 21% of measurement; compounds' are untested."}, "notes": ["The surface stress is rough: in our test on one face of a metal, it went from 0.8 to 1.9 N/m with the mesh and the thickness.", "The cut breaks 22.0 Zr–Zr (3.48 to 3.76 Å), 17.6 Bi–Zr (3.19 Å) and 8.8 Zr–O (2.19 Å) bonds per nm², for the two new faces together.", "The slab is bare and stoichiometric. A learned potential (PET-OMat) chose its cut and starting positions, from which r²SCAN relaxed it. A reconstruction may have been missed, and no other thickness was tried.", "The values leave out spin–orbit coupling."], "values": {"surface_energy_J_per_m2": 1.29, "work_function_eV": 2.42, "tensile_surface_stress_averaged_over_directions_N_per_m": -0.4, "outer_atoms_move_out_from_slab_middle_A": {"Zr": -0.42}}, "structure": {"cell": {"a": 3.762, "c": 11.509}, "sites": [["Bi", "2a", 0, 0, 0], ["Zr", "4e", 0, 0, 0.3476], ["O", "4d", 0, 0.5, 0.25]], "relaxed_in": "r²SCAN", "starting_structure": "a calculated one from the Alexandria database", "slab": {"atoms": 20, "thickness_A": 14.3, "surface_cell": {"a": 3.76, "b": 6.34, "gamma": 107.3}}}, "ground_state": {"method": "r²SCAN", "program": "dft", "energy_above_hull_meV_per_atom": 67, "magnetic_order": "none"}, "notes_on_the_results": {"notes": ["Another cut of this face gives 1.14 J/m²."]}, "run_times": {"this_property": ["The learned potential PET-OMat, first guess at the structure, which DFT may not use (5 atoms): 9 s on 4 vCPUs (AMD EPYC).", "The learned potential PET-OMat, screening and relaxations of candidate slabs, 3 runs (at most 112 atoms): from 31 s (1 face) to 2.0 min (12 faces) on 16 vCPUs (AMD EPYC), summing to 3.1 min.", "r²SCAN relaxation in a fixed cell, 2 runs (30 atoms, 50 k-points, cell with vacuum): 36 s (6 steps) and 64 s (7 steps) on 16 vCPUs (AMD EPYC).", "r²SCAN single point, 2 runs: 34 s (30 atoms, 120 k-points, cell with vacuum) and 35 s (10 atoms, 1,440 k-points) on 16 vCPUs (AMD EPYC).", "r²SCAN single point (30 atoms, 105 k-points, cell with vacuum): 4 s on one H100 GPU.", "r²SCAN single point (5 atoms, 2,625 k-points): 27 s on 4 vCPUs (AMD EPYC 9R45).", "r²SCAN relaxation in a fixed cell, 2 runs (cell with vacuum): 42 s (20 atoms, 60 k-points, 7 steps) and 46 s (40 atoms, 30 k-points, 6 steps) on 16 vCPUs.", "r²SCAN single point, 3 runs: from 39 s (20 atoms, 135 k-points, cell with vacuum) to 2.4 min (40 atoms, 72 k-points, cell with vacuum) on 16 vCPUs (Intel Xeon), summing to 3.9 min.", "r²SCAN single point (5 atoms, 2,565 k-points): 83 s on 4 vCPUs (Intel Xeon).", "Together these used 3.1 vCPU-hours and 4 s of an H100.", "These runs were for 4 cuts of its faces together."]}}